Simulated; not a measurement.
{"formula": "Cs5NaCl6", "space_group": "C2/m", "property": "refractive index and optical absorption", "method": {"name": "r²SCAN+rVV10 by independent particles, moved to HSE06's gap, without excitons, local fields, phonons or spin–orbit coupling", "program": "dft", "known_error": "In our tests on 54 crystals with direct gaps over 1.2 eV, it missed the refractive index measured below the gap by 3% on average, while Abbe numbers were about a quarter too high, and absorption near the edge was often only half the measured."}, "notes": ["The onsets rest on HSE06's gap, which is too narrow in such halides, and leave out excitons, which lower a real edge and so take back part of that error. In our tests on five, that gap lay from 1.5 eV under the measured edge of absorption to 0.3 above it.", "The remaining notes are on the crystal's structure and ground state.", "The gap of a halide in r²SCAN+rVV10 is typically 25 to 35% too narrow, by our tests."], "values": {"refractive_index_at_long_wavelengths": 1.59, "electronic_permittivity": 2.53, "refractive_index_at_589_nm": 1.61, "birefringence_at_long_wavelengths": 0.001, "birefringence_at_589_nm": 0.001, "abbe_number": 48, "onset_of_direct_absorption_at_1_per_μm_eV": 6.14, "onset_above_band_gap_eV": 0.07, "onset_of_direct_absorption_at_10_per_μm_eV": 6.6, "direct_absorption_at_589_nm_per_μm": 0, "efficiency_of_an_ideal_solar_cell_0.5_μm_thick_by_direct_absorption_percent": 0.0}, "structure": {"cell": {"a": 8.273, "b": 14.195, "c": 8.169, "beta": 109.69}, "sites": [["Cs", "2a", 0, 0, 0], ["Cs", "4g", 0, 0.324, 0], ["Cs", "4h", 0, 0.1639, 0.5], ["Na", "2d", 0, 0.5, 0.5], ["Cl", "4i", 0.2819, 0, 0.7379], ["Cl", "8j", 0.2219, 0.3517, 0.7247]], "relaxed_in": "r²SCAN+rVV10", "starting_structure": "a calculated one from the Alexandria database"}, "ground_state": {"method": "r²SCAN+rVV10", "program": "dft", "energy_above_hull_meV_per_atom": 73, "magnetic_order": "none"}, "notes_on_the_results": {"notes": ["Every transition is moved up by 0.81 eV, which makes the least direct gap 6.09 eV, as in HSE06. The band gap in HSE06 is 6.06 eV, and without phonons nothing is absorbed between the two.", "The transition across r²SCAN+rVV10's least direct gap, at Γ, is allowed: its Kane energy 2|p|²/m is 1.70 eV, as a mean over polarisations. That is summed over the 2 transitions within about 0.03 eV of the lowest. Another strong transition lies only 0.04 eV higher, and isn't counted.", "The polarisations' onsets lie close together: their spread, from where one reaches 1 per μm to where all do, is 0.03 eV.", "Up to 13 eV, the mean ε₂, smoothed by 0.1 eV, has peaks of 2.6 at 8.9 eV and 2.9 at 10.7 eV."]}, "run_times": {"this_property": ["HSE06 single point with band energies (12 atoms, 18 k-points, bands at 6 k-points): 23 s on 16 vCPUs (Intel Xeon).", "r²SCAN+rVV10 single point with independent-particle optics (12 atoms, 36 k-points, 125 bands, k·p interpolation between the k-points): 67 s on 4 vCPUs (Intel Xeon).", "r²SCAN+rVV10 single point with independent-particle optics (12 atoms, 36 k-points, 1 k-point for the optics, 41 empty bands): 45 s on 4 vCPUs (Intel Xeon).", "Together these used 14 vCPU-minutes."]}}